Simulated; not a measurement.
{"formula": "C4H5N9Zn", "space_group": "P2_1/c", "property": "Bader charges", "method": {"name": "r²SCAN+rVV10, with Bader's analysis of the density", "program": "our DFT code", "known_error": "In our tests on over 100 crystals, our DFT code's and VASP's mean charges of an element differed by 0.01 e in the median, and by about 0.3 e at most, in perchlorates, where our DFT code's match a calculation with all the electrons."}, "notes": ["Sites are numbered by element in the order of the structure's list, and are given only where an element's atoms differ by 0.05 e or more.", "A Bader charge is not an oxidation state: in a salt it's usually smaller, and in an alloy it also counts how the atoms share the space.", "Our own script averages the atoms' charges, and gives any maximum of the density on a bond between two like atoms of a non-metal or metalloid to those atoms.", "The remaining notes are on the crystal's structure and ground state.", "The gap in r²SCAN+rVV10 is typically 20 to 30% too narrow, by our tests."], "structure": {"cell": {"a": 7.669, "b": 13.681, "c": 10.192, "beta": 129.6}, "sites": [["Zn", "4e", 0.0185, 0.1363, 0.4586], ["C", "4e", 0.016, 0.7462, 0.7954], ["C", "4e", 0.2111, 0.6958, 0.8259], ["C", "4e", 0.4375, 0.571, 0.3167], ["C", "4e", 0.4578, 0.6633, 0.4025], ["N", "4e", 0.0784, 0.2287, 0.634], ["N", "4e", 0.0969, 0.1818, 0.3172], ["N", "4e", 0.246, 0.5472, 0.1635], ["N", "4e", 0.2548, 0.2085, 0.2075], ["N", "4e", 0.2819, 0.0418, 0.6305], ["N", "4e", 0.2647, 0.1548, 0.316], ["N", "4e", 0.3088, 0.7383, 0.2748], ["N", "4e", 0.4104, 0.5002, 0.6224], ["N", "4e", 0.4871, 0.0699, 0.7587], ["H", "4e", 0.1506, 0.6304, 0.7458], ["H", "4e", 0.3324, 0.671, 0.9583], ["H", "4e", 0.3954, 0.721, 0.7493], ["H", "4e", 0.3651, 0.1854, 0.0093], ["H", "4e", 0.4034, 0.6481, 0.477]], "relaxed_in": "r²SCAN+rVV10", "starting_structure": "a measured one from the Crystallography Open Database"}, "values": {"mean_charges_e": {"Zn": 1.29, "C": 0.72, "N": -0.55, "H": 0.15}, "charges_of_unlike_sites_e": {"C1": 1.07, "C2": 0.38, "C3": 1.07, "C4": 0.37, "N1": -0.86, "N2": -0.85, "N3": -0.85, "N4": -0.11, "N5": -0.24, "N6": -0.08, "N7": -1.11, "N8": -0.69, "N9": -0.12, "H1": 0.09, "H2": 0.08, "H3": 0.44, "H4": 0.06, "H5": 0.08}, "mean_basin_volumes_Å3": {"Zn": 10.9, "C": 7.2, "N": 13.2, "H": 5.6}}, "ground_state": {"method": "r²SCAN+rVV10", "program": "our DFT code", "energy_above_hull_meV_per_atom": 242, "magnetic_order": "none"}, "notes_on_the_results": {"notes": ["The basins leave out 10% of the cell, where the density is under 0.001 electrons per bohr³.", "The remaining notes are on the crystal's structure and ground state.", "Its volume ends 7% smaller than in the measured structure from which it began. The calculation leaves out thermal and zero-point expansion."]}, "run_times": {"this_property": ["Our DFT code, r²SCAN+rVV10 single point with Bader charges (76 atoms, 48 k-points): 55 s on 16 vCPUs (AMD EPYC)."]}}